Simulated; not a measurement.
{"material": "amorphous Al₀.₉Hf₀.₁O₁.₅₅ on 4H-SiC", "family": "amorphous insulators on GaN and silicon carbide", "design": {"channel": "4H-SiC", "host": "Al", "guest": "Hf", "share": 0.1, "nitrogen": 0}, "what": "one periodic stack of amorphous Al₀.₉Hf₀.₁O₁.₅₅ and 4H-SiC(0001), with two interfaces", "formula": "Al40Hf4C120H24O80Si120", "method": "Quenched from the melt with the learned potential PET-MAD, and partly relaxed in r²SCAN with the channel's inner planes held. The barriers use this stack's line-up, HSE06 edges for the channel, and dielectric-dependent PBE0 edges for the vibrating glass. The channel is two mirrored halves, whose backs are capped with hydrogen and face each other across a gap.", "check_against_measurements": {"summary": "Barriers for holes were compared with 18 photoemission values from three groups, mostly of simple oxides on GaN. A change of insulator within one group's values was 0.63 eV off, against 1.03 eV for predicting no change, but among the metal oxides alone it was hardly better than predicting no change. Barriers for electrons failed the same check (1.6 eV off, no better than no change), and oxynitrides, the interface's own dipole and the other properties are unchecked.", "properties": {"barrier for holes": {"bar": "missed, with an error in a change of 0.63 eV, where 0.5 was allowed and predicting no change gives 1.03", "least_change_taken_as_resolved": "0.65 eV"}}, "failed": {"barrier for electrons": "an error in a change of 1.63 eV, against a bar of 0.50 and 1.60 for predicting no change"}}, "caveats": ["The hybrid's gaps of these glasses can miss those of real films by about 2 eV either way. Silica's is 9.9 eV against a measured 8.9 (Afanas'ev and Stesmans, 2000), and MgO's barriers on GaN are 2.3 eV for holes and 0.1 for electrons, against a measured 1.2 and 2.8 (Supardan and colleagues, 2019)."], "caution": "Some of these results are doubtful; see the notes after them.", "against_photoemission": "This very pair wasn't compared. In the check's Al₂O₃ on 4H-SiC, the insulator's conduction edge over the channel's valence edge is 0.82 eV below one group's measured value, and the barrier for holes is 0.71 eV above one group's measured value. This design may miss by another amount.", "quench_ps": 13.8, "barriers_ev": {"electrons": 0.261, "holes": 3.709}, "r2scan_gap_at_one_k_point_ev": 2.621, "largest_force_left_ev_angstrom": 0.093, "structure_from_learned_potential": {"lattice_angstrom": [[9.228, 5.328, 0.0], [-9.228, 5.328, 0.0], [0.0, 0.0, 44.438]], "sites_fractional": [["Si", 0.9973, 0.5073, 0.6183], ["Si", 0.1663, 0.8433, 0.6168], ["Si", 0.9992, 0.0074, 0.6163], ["Si", 0.1701, 0.3427, 0.615], ["Si", 0.3306, 0.6698, 0.6174], ["Si", 0.3323, 0.1735, 0.6162], ["Si", 0.5048, 0.5107, 0.6157], ["Si", 0.6588, 0.8377, 0.6191], ["Si", 0.4956, 0.0098, 0.6165], ["Si", 0.6662, 0.3409, 0.6188], ["Si", 0.8342, 0.677, 0.6163], ["Si", 0.8344, 0.1749, 0.6167], ["C", 0.1651, 0.6733, 0.604], ["C", 0.3298, 0.0067, 0.6015], ["C", 0.1657, 0.1731, 0.6022], ["C", 0.3357, 0.5075, 0.602], ["C", 0.4955, 0.8392, 0.6034], ["C", 0.5002, 0.3386, 0.6031], ["C", 0.6692, 0.6776, 0.602], ["C", 0.8301, 0.0037, 0.6039], ["C", 0.6669, 0.1747, 0.6034], ["C", 0.8315, 0.5063, 0.6034], ["C", 0.0002, 0.8408, 0.6025], ["C", 0.0017, 0.3421, 0.6029], ["Si", 0.1664, 0.6679, 0.5607], ["Si", 0.3325, 0.0008, 0.5597], ["Si", 0.1665, 0.1675, 0.5598], ["Si", 0.3339, 0.5015, 0.5598], ["Si", 0.4992, 0.834, 0.5606], ["Si", 0.5004, 0.3339, 0.5604], ["Si", 0.6673, 0.669, 0.56], ["Si", 0.8322, 0.9999, 0.5607], ["Si", 0.6667, 0.1685, 0.5605], ["Si", 0.8326, 0.5005, 0.5606], ["Si", 0.9999, 0.8344, 0.56], ["Si", 0.0002, 0.3351, 0.5602], ["C", 0.1667, 0.5, 0.546], ["C", 0.3333, 0.8333, 0.546], ["C", 0.1667, 1.0, 0.546], ["C", 0.3333, 0.3333, 0.546], ["C", 0.5, 0.6667, 0.546], ["C", 0.5, 0.1667, 0.546], ["C", 0.6667, 0.5, 0.546], ["C", 0.8333, 0.8333, 0.546], ["C", 0.6667, 1.0, 0.546], ["C", 0.8333, 0.3333, 0.546], ["C", 0.0, 0.6667, 0.546], ["C", 0.0, 0.1667, 0.546], ["Si", 0.1667, 0.5, 0.5034], ["Si", 0.3333, 0.8333, 0.5034], ["Si", 0.1667, 1.0, 0.5034], ["Si", 0.3333, 0.3333, 0.5034], ["Si", 0.5, 0.6667, 0.5034], ["Si", 0.5, 0.1667, 0.5034], ["Si", 0.6667, 0.5, 0.5034], ["Si", 0.8333, 0.8333, 0.5034], ["Si", 0.6667, 1.0, 0.5034], ["Si", 0.8333, 0.3333, 0.5034], ["Si", 0.0, 0.6667, 0.5034], ["Si", 0.0, 0.1667, 0.5034], ["C", 0.1667, 0.6667, 0.4892], ["C", 0.3333, 0.0, 0.4892], ["C", 0.1667, 0.1667, 0.4892], ["C", 0.3333, 0.5, 0.4892], ["C", 0.5, 0.8333, 0.4892], ["C", 0.5, 0.3333, 0.4892], ["C", 0.6667, 0.6667, 0.4892], ["C", 0.8333, 0.0, 0.4892], ["C", 0.6667, 0.1667, 0.4892], ["C", 0.8333, 0.5, 0.4892], ["C", 0.0, 0.8333, 0.4892], ["C", 0.0, 0.3333, 0.4892], ["Si", 0.1667, 0.6667, 0.4467], ["Si", 0.3333, 0.0, 0.4467], ["Si", 0.1667, 0.1667, 0.4467], ["Si", 0.3333, 0.5, 0.4467], ["Si", 0.5, 0.8333, 0.4467], ["Si", 0.5, 0.3333, 0.4467], ["Si", 0.6667, 0.6667, 0.4467], ["Si", 0.8333, 0.0, 0.4467], ["Si", 0.6667, 0.1667, 0.4467], ["Si", 0.8333, 0.5, 0.4467], ["Si", 0.0, 0.8333, 0.4467], ["Si", 0.0, 0.3333, 0.4467], ["C", 1.0, 0.5, 0.4327], ["C", 0.1667, 0.8333, 0.4327], ["C", 0.0, 0.0, 0.4327], ["C", 0.1667, 0.3333, 0.4327], ["C", 0.3333, 0.6667, 0.4327], ["C", 0.3333, 0.1667, 0.4327], ["C", 0.5, 0.5, 0.4327], ["C", 0.6667, 0.8333, 0.4327], ["C", 0.5, 1.0, 0.4327], ["C", 0.6667, 0.3333, 0.4327], ["C", 0.8333, 0.6667, 0.4327], ["C", 0.8333, 0.1667, 0.4327], ["Si", 1.0, 0.5, 0.39], ["Si", 0.1667, 0.8333, 0.39], ["Si", 0.0, 0.0, 0.39], ["Si", 0.1667, 0.3333, 0.39], ["Si", 0.3333, 0.6667, 0.39], ["Si", 0.3333, 0.1667, 0.39], ["Si", 0.5, 0.5, 0.39], ["Si", 0.6667, 0.8333, 0.39], ["Si", 0.5, 1.0, 0.39], ["Si", 0.6667, 0.3333, 0.39], ["Si", 0.8333, 0.6667, 0.39], ["Si", 0.8333, 0.1667, 0.39], ["C", 0.1667, 0.6667, 0.3759], ["C", 0.3333, 0.0, 0.3759], ["C", 0.1667, 0.1667, 0.3759], ["C", 0.3333, 0.5, 0.3759], ["C", 0.5, 0.8333, 0.3759], ["C", 0.5, 0.3333, 0.3759], ["C", 0.6667, 0.6667, 0.3759], ["C", 0.8333, 0.0, 0.3759], ["C", 0.6667, 0.1667, 0.3759], ["C", 0.8333, 0.5, 0.3759], ["C", 0.0, 0.8333, 0.3759], ["C", 0.0, 0.3333, 0.3759], ["H", 0.1667, 0.6667, 0.3518], ["H", 0.3333, 0.0, 0.3518], ["H", 0.1667, 0.1667, 0.3518], ["H", 0.3333, 0.5, 0.3518], ["H", 0.5, 0.8333, 0.3518], ["H", 0.5, 0.3333, 0.3518], ["H", 0.6667, 0.6667, 0.3518], ["H", 0.8333, 0.0, 0.3518], ["H", 0.6667, 0.1667, 0.3518], ["H", 0.8333, 0.5, 0.3518], ["H", 0.0, 0.8333, 0.3518], ["H", 0.0, 0.3333, 0.3518], ["Si", 0.0004, 0.4948, 0.0015], ["Si", 0.1643, 0.8247, 0.9995], ["Si", 0.0034, 0.9981, 0.0011], ["Si", 0.1732, 0.3277, 0.9972], ["Si", 0.3325, 0.6617, 0.0003], ["Si", 0.338, 0.1652, 0.9995], ["Si", 0.5103, 0.4992, 0.9987], ["Si", 0.6624, 0.8242, 0.9998], ["Si", 0.5011, 0.9977, 0.0003], ["Si", 0.6739, 0.3323, 0.9982], ["Si", 0.8371, 0.6673, 0.001], ["Si", 0.8317, 0.1605, 0.0], ["C", 0.1672, 0.6614, 0.0144], ["C", 0.3322, 0.9944, 0.0131], ["C", 0.1703, 0.1651, 0.0144], ["C", 0.3375, 0.4966, 0.0125], ["C", 0.4991, 0.8289, 0.014], ["C", 0.5063, 0.3317, 0.0133], ["C", 0.67, 0.6655, 0.015], ["C", 0.831, 0.994, 0.0132], ["C", 0.6683, 0.1646, 0.0144], ["C", 0.8362, 0.4993, 0.0143], ["C", 0.0034, 0.8316, 0.0149], ["C", 0.0027, 0.3272, 0.0128], ["Si", 0.1668, 0.6661, 0.0569], ["Si", 0.3327, 0.9991, 0.0561], ["Si", 0.1676, 0.1671, 0.0564], ["Si", 0.3341, 0.4989, 0.0558], ["Si", 0.4999, 0.8325, 0.0566], ["Si", 0.5015, 0.3333, 0.056], ["Si", 0.667, 0.6665, 0.0569], ["Si", 0.8324, 0.9988, 0.0563], ["Si", 0.6668, 0.1667, 0.0565], ["Si", 0.8333, 0.4997, 0.0566], ["Si", 0.0009, 0.8332, 0.0569], ["Si", 0.0007, 0.3319, 0.0561], ["C", 0.1667, 0.5, 0.0707], ["C", 0.3333, 0.8333, 0.0707], ["C", 0.1667, 1.0, 0.0707], ["C", 0.3333, 0.3333, 0.0707], ["C", 0.5, 0.6667, 0.0707], ["C", 0.5, 0.1667, 0.0707], ["C", 0.6667, 0.5, 0.0707], ["C", 0.8333, 0.8333, 0.0707], ["C", 0.6667, 1.0, 0.0707], ["C", 0.8333, 0.3333, 0.0707], ["C", 0.0, 0.6667, 0.0707], ["C", 0.0, 0.1667, 0.0707], ["Si", 0.1667, 0.5, 0.1133], ["Si", 0.3333, 0.8333, 0.1133], ["Si", 0.1667, 1.0, 0.1133], ["Si", 0.3333, 0.3333, 0.1133], ["Si", 0.5, 0.6667, 0.1133], ["Si", 0.5, 0.1667, 0.1133], ["Si", 0.6667, 0.5, 0.1133], ["Si", 0.8333, 0.8333, 0.1133], ["Si", 0.6667, 1.0, 0.1133], ["Si", 0.8333, 0.3333, 0.1133], ["Si", 0.0, 0.6667, 0.1133], ["Si", 0.0, 0.1667, 0.1133], ["C", 0.1667, 0.6667, 0.1275], ["C", 0.3333, 0.0, 0.1275], ["C", 0.1667, 0.1667, 0.1275], ["C", 0.3333, 0.5, 0.1275], ["C", 0.5, 0.8333, 0.1275], ["C", 0.5, 0.3333, 0.1275], ["C", 0.6667, 0.6667, 0.1275], ["C", 0.8333, 0.0, 0.1275], ["C", 0.6667, 0.1667, 0.1275], ["C", 0.8333, 0.5, 0.1275], ["C", 0.0, 0.8333, 0.1275], ["C", 0.0, 0.3333, 0.1275], ["Si", 0.1667, 0.6667, 0.17], ["Si", 0.3333, 0.0, 0.17], ["Si", 0.1667, 0.1667, 0.17], ["Si", 0.3333, 0.5, 0.17], ["Si", 0.5, 0.8333, 0.17], ["Si", 0.5, 0.3333, 0.17], ["Si", 0.6667, 0.6667, 0.17], ["Si", 0.8333, 0.0, 0.17], ["Si", 0.6667, 0.1667, 0.17], ["Si", 0.8333, 0.5, 0.17], ["Si", 0.0, 0.8333, 0.17], ["Si", 0.0, 0.3333, 0.17], ["C", 1.0, 0.5, 0.184], ["C", 0.1667, 0.8333, 0.184], ["C", 0.0, 0.0, 0.184], ["C", 0.1667, 0.3333, 0.184], ["C", 0.3333, 0.6667, 0.184], ["C", 0.3333, 0.1667, 0.184], ["C", 0.5, 0.5, 0.184], ["C", 0.6667, 0.8333, 0.184], ["C", 0.5, 1.0, 0.184], ["C", 0.6667, 0.3333, 0.184], ["C", 0.8333, 0.6667, 0.184], ["C", 0.8333, 0.1667, 0.184], ["Si", 1.0, 0.5, 0.2266], ["Si", 0.1667, 0.8333, 0.2266], ["Si", 0.0, 0.0, 0.2266], ["Si", 0.1667, 0.3333, 0.2266], ["Si", 0.3333, 0.6667, 0.2266], ["Si", 0.3333, 0.1667, 0.2266], ["Si", 0.5, 0.5, 0.2266], ["Si", 0.6667, 0.8333, 0.2266], ["Si", 0.5, 1.0, 0.2266], ["Si", 0.6667, 0.3333, 0.2266], ["Si", 0.8333, 0.6667, 0.2266], ["Si", 0.8333, 0.1667, 0.2266], ["C", 0.1667, 0.6667, 0.2408], ["C", 0.3333, 0.0, 0.2408], ["C", 0.1667, 0.1667, 0.2408], ["C", 0.3333, 0.5, 0.2408], ["C", 0.5, 0.8333, 0.2408], ["C", 0.5, 0.3333, 0.2408], ["C", 0.6667, 0.6667, 0.2408], ["C", 0.8333, 0.0, 0.2408], ["C", 0.6667, 0.1667, 0.2408], ["C", 0.8333, 0.5, 0.2408], ["C", 0.0, 0.8333, 0.2408], ["C", 0.0, 0.3333, 0.2408], ["H", 0.1667, 0.6667, 0.2649], ["H", 0.3333, 0.0, 0.2649], ["H", 0.1667, 0.1667, 0.2649], ["H", 0.3333, 0.5, 0.2649], ["H", 0.5, 0.8333, 0.2649], ["H", 0.5, 0.3333, 0.2649], ["H", 0.6667, 0.6667, 0.2649], ["H", 0.8333, 0.0, 0.2649], ["H", 0.6667, 0.1667, 0.2649], ["H", 0.8333, 0.5, 0.2649], ["H", 0.0, 0.8333, 0.2649], ["H", 0.0, 0.3333, 0.2649], ["O", 0.4396, 0.1798, 0.8623], ["Al", 0.7267, 0.6323, 0.8329], ["O", 0.6265, 0.1112, 0.7016], ["O", 0.0445, 0.7314, 0.7084], ["Al", 0.5951, 0.3374, 0.848], ["Al", 0.8633, 0.8937, 0.791], ["O", 0.5275, 0.4143, 0.6999], ["O", 0.8283, 0.8229, 0.8321], ["O", 0.3545, 0.859, 0.695], ["O", 0.4156, 0.1211, 0.7142], ["O", 0.7518, 0.9872, 0.8068], ["Al", 0.7091, 0.9517, 0.8445], ["O", 0.7944, 0.5345, 0.7035], ["Al", 0.1545, 0.8083, 0.8694], ["Al", 0.9423, 0.4946, 0.841], ["O", 0.806, 0.9422, 0.7573], ["O", 0.6689, 0.3629, 0.6565], ["O", 0.5397, 0.6267, 0.9134], ["Hf", 0.8467, 0.2348, 0.8766], ["O", 0.3446, 0.1737, 0.9634], ["Al", 0.0052, 0.0108, 0.8476], ["O", 0.5614, 0.8925, 0.915], ["O", 0.1048, 0.7617, 0.9078], ["O", 0.323, 0.6628, 0.9625], ["O", 0.1382, 0.5547, 0.7057], ["Al", 0.0131, 0.1897, 0.7317], ["O", 0.7292, 0.1894, 0.9139], ["Al", 0.2621, 0.2338, 0.9385], ["Al", 0.4984, 0.5278, 0.7246], ["Al", 0.2655, 0.1188, 0.7324], ["Al", 0.7989, 0.1666, 0.6891], ["O", 0.0162, 0.0152, 0.6539], ["O", 0.131, 0.9577, 0.8617], ["O", 0.8404, 0.6838, 0.9641], ["O", 0.8321, 0.781, 0.9147], ["O", 0.8189, 0.1585, 0.9621], ["O", 0.3561, 0.3211, 0.9025], ["Al", 0.3161, 0.8298, 0.7906], ["Al", 0.4486, 0.6514, 0.828], ["Al", 0.1835, 0.3559, 0.8404], ["O", 0.0344, 0.0347, 0.807], ["O", 0.0064, 0.9966, 0.9649], ["O", 0.0157, 0.3645, 0.8428], ["Al", 0.7516, 0.8752, 0.7197], ["Al", 0.6906, 0.6696, 0.9412], ["Al", 0.7488, 0.0583, 0.7717], ["O", 0.9574, 0.5404, 0.7619], ["O", 0.1689, 0.0342, 0.6982], ["O", 0.7696, 0.3564, 0.8558], ["O", 0.3649, 0.7074, 0.8043], ["O", 0.3336, 0.1301, 0.7707], ["O", 0.4001, 0.5845, 0.7018], ["O", 0.8437, 0.1867, 0.6526], ["O", 0.5508, 0.7873, 0.8553], ["Al", 0.1646, 0.1775, 0.6727], ["Al", 0.259, 0.1464, 0.8805], ["O", 0.5858, 0.0488, 0.7616], ["O", 0.3249, 0.649, 0.6545], ["Al", 0.6501, 0.0425, 0.9396], ["O", 0.8873, 0.8426, 0.7052], ["O", 0.1403, 0.793, 0.9626], ["O", 0.1242, 0.1391, 0.751], ["O", 0.9048, 0.2317, 0.76], ["Al", 0.851, 0.6943, 0.7292], ["Al", 0.8572, 0.3653, 0.75], ["O", 0.509, 0.995, 0.964], ["Al", 0.2281, 0.4766, 0.6842], ["Al", 0.1915, 0.1555, 0.7877], ["Al", 0.974, 0.671, 0.7878], ["Al", 0.4601, 0.4183, 0.7931], ["O", 0.5418, 0.5192, 0.9628], ["O", 0.1657, 0.0702, 0.9153], ["O", 0.3484, 0.5057, 0.855], ["O", 0.5464, 0.3177, 0.8082], ["O", 0.1636, 0.866, 0.6543], ["O", 0.2706, 0.3265, 0.8068], ["Al", 0.4938, 0.96, 0.7254], ["Al", 0.4717, 0.7202, 0.9365], ["O", 0.8613, 0.3452, 0.7088], ["Hf", 0.138, 0.6203, 0.9307], ["O", 0.7051, 0.3372, 0.9621], ["O", 0.9745, 0.4162, 0.9101], ["O", 0.4295, 0.4182, 0.7558], ["O", 0.8683, 0.0747, 0.7084], ["Al", 0.3331, 0.0094, 0.6753], ["O", 0.3181, 0.6667, 0.9071], ["O", 0.6708, 0.6756, 0.7307], ["O", 0.3227, 0.8353, 0.7498], ["O", 0.1493, 0.2917, 0.7038], ["O", 0.6113, 0.5015, 0.8619], ["O", 0.5298, 0.5299, 0.6513], ["O", 0.6658, 0.3085, 0.7536], ["O", 0.85, 0.5745, 0.8191], ["Al", 0.4614, 0.4928, 0.8859], ["O", 0.9938, 0.5116, 0.6547], ["O", 0.6396, 0.8015, 0.9618], ["O", 0.3492, 0.8859, 0.8678], ["O", 0.9979, 0.4839, 0.964], ["O", 0.1435, 0.7905, 0.7999], ["O", 0.5798, 0.8585, 0.7137], ["Al", 0.5162, 0.1649, 0.7803], ["O", 0.1874, 0.3206, 0.9603], ["Al", 0.4458, 0.8102, 0.8845], ["Al", 0.466, 0.0388, 0.847], ["Al", 0.2099, 0.7355, 0.7189], ["Hf", 0.6244, 0.2986, 0.7081], ["O", 0.4758, 0.0264, 0.6518], ["Al", 0.4766, 0.759, 0.6806], ["Hf", 0.0181, 0.8674, 0.9344], ["O", 0.5661, 0.5936, 0.8107], ["O", 0.6311, 0.8309, 0.6555], ["O", 0.8396, 0.6868, 0.654], ["O", 0.4375, 0.014, 0.8084], ["O", 0.8923, 0.7593, 0.7697], ["O", 0.1498, 0.1969, 0.8584], ["Al", 0.0152, 0.8622, 0.6782], ["Al", 0.6712, 0.5282, 0.6712], ["O", 0.1854, 0.3418, 0.6524], ["Al", 0.9658, 0.5346, 0.6924], ["Al", 0.8475, 0.3312, 0.9424], ["O", 0.3172, 0.1658, 0.6539], ["O", 0.6439, 0.0731, 0.8557], ["O", 0.8728, 0.0558, 0.8649], ["O", 0.0831, 0.6405, 0.8553]]}, "structure_after_r2scan": {"lattice_angstrom": [[9.228, 5.328, 0.0], [-9.228, 5.328, 0.0], [0.0, 0.0, 44.438]], "sites_fractional": [["Si", 0.9964, 0.504, 0.6182], ["Si", 0.165, 0.8392, 0.6164], ["Si", 0.9982, 0.0042, 0.6162], ["Si", 0.1691, 0.3393, 0.615], ["Si", 0.3294, 0.6659, 0.6173], ["Si", 0.3315, 0.1701, 0.6161], ["Si", 0.504, 0.5074, 0.6159], ["Si", 0.6575, 0.8348, 0.6191], ["Si", 0.4942, 0.006, 0.6166], ["Si", 0.6654, 0.3372, 0.6186], ["Si", 0.8333, 0.674, 0.6164], ["Si", 0.8337, 0.1717, 0.6167], ["C", 0.1643, 0.67, 0.6039], ["C", 0.329, 0.0036, 0.6015], ["C", 0.1649, 0.1702, 0.6022], ["C", 0.335, 0.5043, 0.6021], ["C", 0.4944, 0.8364, 0.6035], ["C", 0.4993, 0.3358, 0.6031], ["C", 0.6682, 0.6749, 0.6023], ["C", 0.8292, 0.001, 0.604], ["C", 0.666, 0.1714, 0.6036], ["C", 0.8307, 0.5038, 0.6035], ["C", 0.999, 0.8378, 0.6025], ["C", 0.0009, 0.3393, 0.603], ["Si", 0.1664, 0.6672, 0.5606], ["Si", 0.3324, 0.0003, 0.5597], ["Si", 0.1663, 0.1669, 0.5597], ["Si", 0.3339, 0.5009, 0.5598], ["Si", 0.4989, 0.8335, 0.5606], ["Si", 0.5002, 0.3333, 0.5603], ["Si", 0.6672, 0.6686, 0.5601], ["Si", 0.832, 0.9992, 0.5607], ["Si", 0.6665, 0.1678, 0.5606], ["Si", 0.8324, 0.5001, 0.5606], ["Si", 0.9995, 0.8338, 0.5599], ["Si", 0.0001, 0.3346, 0.5603], ["C", 0.1667, 0.5, 0.546], ["C", 0.3333, 0.8333, 0.546], ["C", 0.1667, 1.0, 0.546], ["C", 0.3333, 0.3333, 0.546], ["C", 0.5, 0.6667, 0.546], ["C", 0.5, 0.1667, 0.546], ["C", 0.6667, 0.5, 0.546], ["C", 0.8333, 0.8333, 0.546], ["C", 0.6667, 1.0, 0.546], ["C", 0.8333, 0.3333, 0.546], ["C", 0.0, 0.6667, 0.546], ["C", 0.0, 0.1667, 0.546], ["Si", 0.1667, 0.5, 0.5034], ["Si", 0.3333, 0.8333, 0.5034], ["Si", 0.1667, 1.0, 0.5034], ["Si", 0.3333, 0.3333, 0.5034], ["Si", 0.5, 0.6667, 0.5034], ["Si", 0.5, 0.1667, 0.5034], ["Si", 0.6667, 0.5, 0.5034], ["Si", 0.8333, 0.8333, 0.5034], ["Si", 0.6667, 1.0, 0.5034], ["Si", 0.8333, 0.3333, 0.5034], ["Si", 0.0, 0.6667, 0.5034], ["Si", 0.0, 0.1667, 0.5034], ["C", 0.1667, 0.6667, 0.4892], ["C", 0.3333, 0.0, 0.4892], ["C", 0.1667, 0.1667, 0.4892], ["C", 0.3333, 0.5, 0.4892], ["C", 0.5, 0.8333, 0.4892], ["C", 0.5, 0.3333, 0.4892], ["C", 0.6667, 0.6667, 0.4892], ["C", 0.8333, 0.0, 0.4892], ["C", 0.6667, 0.1667, 0.4892], ["C", 0.8333, 0.5, 0.4892], ["C", 0.0, 0.8333, 0.4892], ["C", 0.0, 0.3333, 0.4892], ["Si", 0.1667, 0.6667, 0.4467], ["Si", 0.3333, 0.0, 0.4467], ["Si", 0.1667, 0.1667, 0.4467], ["Si", 0.3333, 0.5, 0.4467], ["Si", 0.5, 0.8333, 0.4467], ["Si", 0.5, 0.3333, 0.4467], ["Si", 0.6667, 0.6667, 0.4467], ["Si", 0.8333, 0.0, 0.4467], ["Si", 0.6667, 0.1667, 0.4467], ["Si", 0.8333, 0.5, 0.4467], ["Si", 0.0, 0.8333, 0.4467], ["Si", 0.0, 0.3333, 0.4467], ["C", 1.0, 0.5, 0.4327], ["C", 0.1667, 0.8333, 0.4327], ["C", 0.0, 0.0, 0.4327], ["C", 0.1667, 0.3333, 0.4327], ["C", 0.3333, 0.6667, 0.4327], ["C", 0.3333, 0.1667, 0.4327], ["C", 0.5, 0.5, 0.4327], ["C", 0.6667, 0.8333, 0.4327], ["C", 0.5, 1.0, 0.4327], ["C", 0.6667, 0.3333, 0.4327], ["C", 0.8333, 0.6667, 0.4327], ["C", 0.8333, 0.1667, 0.4327], ["Si", 1.0, 0.5, 0.39], ["Si", 0.1667, 0.8333, 0.39], ["Si", 0.0, 0.0, 0.39], ["Si", 0.1667, 0.3333, 0.39], ["Si", 0.3333, 0.6667, 0.39], ["Si", 0.3333, 0.1667, 0.39], ["Si", 0.5, 0.5, 0.39], ["Si", 0.6667, 0.8333, 0.39], ["Si", 0.5, 1.0, 0.39], ["Si", 0.6667, 0.3333, 0.39], ["Si", 0.8333, 0.6667, 0.39], ["Si", 0.8333, 0.1667, 0.39], ["C", 0.1667, 0.6667, 0.3759], ["C", 0.3333, 0.0, 0.3759], ["C", 0.1667, 0.1667, 0.3759], ["C", 0.3333, 0.5, 0.3759], ["C", 0.5, 0.8333, 0.3759], ["C", 0.5, 0.3333, 0.3759], ["C", 0.6667, 0.6667, 0.3759], ["C", 0.8333, 0.0, 0.3759], ["C", 0.6667, 0.1667, 0.3759], ["C", 0.8333, 0.5, 0.3759], ["C", 0.0, 0.8333, 0.3759], ["C", 0.0, 0.3333, 0.3759], ["H", 0.1667, 0.6667, 0.3518], ["H", 0.3333, 0.0, 0.3518], ["H", 0.1667, 0.1667, 0.3518], ["H", 0.3333, 0.5, 0.3518], ["H", 0.5, 0.8333, 0.3518], ["H", 0.5, 0.3333, 0.3518], ["H", 0.6667, 0.6667, 0.3518], ["H", 0.8333, 0.0, 0.3518], ["H", 0.6667, 0.1667, 0.3518], ["H", 0.8333, 0.5, 0.3518], ["H", 0.0, 0.8333, 0.3518], ["H", 0.0, 0.3333, 0.3518], ["Si", 0.9995, 0.4938, 0.0015], ["Si", 0.1638, 0.8241, 0.9996], ["Si", 0.0026, 0.9972, 0.0009], ["Si", 0.1719, 0.3267, 0.9973], ["Si", 0.3321, 0.6611, 0.0005], ["Si", 0.3369, 0.1644, 0.9994], ["Si", 0.5091, 0.4982, 0.9987], ["Si", 0.6618, 0.8235, 0.9999], ["Si", 0.5007, 0.9972, 0.0002], ["Si", 0.6731, 0.3313, 0.9981], ["Si", 0.8364, 0.6664, 0.0011], ["Si", 0.8311, 0.1596, 0.0002], ["C", 0.1666, 0.6605, 0.0143], ["C", 0.332, 0.9942, 0.013], ["C", 0.1692, 0.164, 0.0142], ["C", 0.3367, 0.4959, 0.0123], ["C", 0.4987, 0.8285, 0.0139], ["C", 0.5052, 0.3305, 0.0131], ["C", 0.6692, 0.6646, 0.0149], ["C", 0.8309, 0.9934, 0.013], ["C", 0.6678, 0.1639, 0.0143], ["C", 0.8356, 0.4986, 0.0141], ["C", 0.0028, 0.831, 0.0148], ["C", 0.0021, 0.3267, 0.0127], ["Si", 0.1666, 0.6658, 0.0569], ["Si", 0.3326, 0.9989, 0.0561], ["Si", 0.1673, 0.1667, 0.0564], ["Si", 0.3339, 0.4987, 0.0558], ["Si", 0.4998, 0.8323, 0.0566], ["Si", 0.5014, 0.333, 0.0559], ["Si", 0.6669, 0.6663, 0.0569], ["Si", 0.8322, 0.9985, 0.0563], ["Si", 0.6666, 0.1666, 0.0565], ["Si", 0.8331, 0.4996, 0.0566], ["Si", 0.0008, 0.8331, 0.0569], ["Si", 0.0006, 0.3317, 0.0562], ["C", 0.1667, 0.5, 0.0707], ["C", 0.3333, 0.8333, 0.0707], ["C", 0.1667, 1.0, 0.0707], ["C", 0.3333, 0.3333, 0.0707], ["C", 0.5, 0.6667, 0.0707], ["C", 0.5, 0.1667, 0.0707], ["C", 0.6667, 0.5, 0.0707], ["C", 0.8333, 0.8333, 0.0707], ["C", 0.6667, 1.0, 0.0707], ["C", 0.8333, 0.3333, 0.0707], ["C", 0.0, 0.6667, 0.0707], ["C", 0.0, 0.1667, 0.0707], ["Si", 0.1667, 0.5, 0.1133], ["Si", 0.3333, 0.8333, 0.1133], ["Si", 0.1667, 1.0, 0.1133], ["Si", 0.3333, 0.3333, 0.1133], ["Si", 0.5, 0.6667, 0.1133], ["Si", 0.5, 0.1667, 0.1133], ["Si", 0.6667, 0.5, 0.1133], ["Si", 0.8333, 0.8333, 0.1133], ["Si", 0.6667, 1.0, 0.1133], ["Si", 0.8333, 0.3333, 0.1133], ["Si", 0.0, 0.6667, 0.1133], ["Si", 0.0, 0.1667, 0.1133], ["C", 0.1667, 0.6667, 0.1275], ["C", 0.3333, 0.0, 0.1275], ["C", 0.1667, 0.1667, 0.1275], ["C", 0.3333, 0.5, 0.1275], ["C", 0.5, 0.8333, 0.1275], ["C", 0.5, 0.3333, 0.1275], ["C", 0.6667, 0.6667, 0.1275], ["C", 0.8333, 0.0, 0.1275], ["C", 0.6667, 0.1667, 0.1275], ["C", 0.8333, 0.5, 0.1275], ["C", 0.0, 0.8333, 0.1275], ["C", 0.0, 0.3333, 0.1275], ["Si", 0.1667, 0.6667, 0.17], ["Si", 0.3333, 0.0, 0.17], ["Si", 0.1667, 0.1667, 0.17], ["Si", 0.3333, 0.5, 0.17], ["Si", 0.5, 0.8333, 0.17], ["Si", 0.5, 0.3333, 0.17], ["Si", 0.6667, 0.6667, 0.17], ["Si", 0.8333, 0.0, 0.17], ["Si", 0.6667, 0.1667, 0.17], ["Si", 0.8333, 0.5, 0.17], ["Si", 0.0, 0.8333, 0.17], ["Si", 0.0, 0.3333, 0.17], ["C", 1.0, 0.5, 0.184], ["C", 0.1667, 0.8333, 0.184], ["C", 0.0, 0.0, 0.184], ["C", 0.1667, 0.3333, 0.184], ["C", 0.3333, 0.6667, 0.184], ["C", 0.3333, 0.1667, 0.184], ["C", 0.5, 0.5, 0.184], ["C", 0.6667, 0.8333, 0.184], ["C", 0.5, 1.0, 0.184], ["C", 0.6667, 0.3333, 0.184], ["C", 0.8333, 0.6667, 0.184], ["C", 0.8333, 0.1667, 0.184], ["Si", 1.0, 0.5, 0.2266], ["Si", 0.1667, 0.8333, 0.2266], ["Si", 0.0, 0.0, 0.2266], ["Si", 0.1667, 0.3333, 0.2266], ["Si", 0.3333, 0.6667, 0.2266], ["Si", 0.3333, 0.1667, 0.2266], ["Si", 0.5, 0.5, 0.2266], ["Si", 0.6667, 0.8333, 0.2266], ["Si", 0.5, 1.0, 0.2266], ["Si", 0.6667, 0.3333, 0.2266], ["Si", 0.8333, 0.6667, 0.2266], ["Si", 0.8333, 0.1667, 0.2266], ["C", 0.1667, 0.6667, 0.2408], ["C", 0.3333, 0.0, 0.2408], ["C", 0.1667, 0.1667, 0.2408], ["C", 0.3333, 0.5, 0.2408], ["C", 0.5, 0.8333, 0.2408], ["C", 0.5, 0.3333, 0.2408], ["C", 0.6667, 0.6667, 0.2408], ["C", 0.8333, 0.0, 0.2408], ["C", 0.6667, 0.1667, 0.2408], ["C", 0.8333, 0.5, 0.2408], ["C", 0.0, 0.8333, 0.2408], ["C", 0.0, 0.3333, 0.2408], ["H", 0.1667, 0.6667, 0.2649], ["H", 0.3333, 0.0, 0.2649], ["H", 0.1667, 0.1667, 0.2649], ["H", 0.3333, 0.5, 0.2649], ["H", 0.5, 0.8333, 0.2649], ["H", 0.5, 0.3333, 0.2649], ["H", 0.6667, 0.6667, 0.2649], ["H", 0.8333, 0.0, 0.2649], ["H", 0.6667, 0.1667, 0.2649], ["H", 0.8333, 0.5, 0.2649], ["H", 0.0, 0.8333, 0.2649], ["H", 0.0, 0.3333, 0.2649], ["O", 0.4362, 0.1721, 0.8622], ["Al", 0.7253, 0.6245, 0.8331], ["O", 0.6272, 0.1045, 0.7012], ["O", 0.0427, 0.7217, 0.7089], ["Al", 0.5929, 0.3298, 0.8482], ["Al", 0.861, 0.8849, 0.7909], ["O", 0.5232, 0.4038, 0.7001], ["O", 0.8258, 0.8151, 0.832], ["O", 0.3524, 0.8508, 0.6948], ["O", 0.4162, 0.1092, 0.7152], ["O", 0.7496, 0.9797, 0.8066], ["Al", 0.7068, 0.9449, 0.8443], ["O", 0.7932, 0.5264, 0.7036], ["Al", 0.1513, 0.8006, 0.8695], ["Al", 0.94, 0.4857, 0.8411], ["O", 0.8019, 0.9312, 0.7571], ["O", 0.6682, 0.358, 0.6566], ["O", 0.5383, 0.6223, 0.9131], ["Hf", 0.844, 0.2269, 0.8768], ["O", 0.3407, 0.1709, 0.9632], ["Al", 0.0032, 0.0032, 0.8474], ["O", 0.557, 0.8865, 0.915], ["O", 0.1019, 0.7556, 0.9078], ["O", 0.3219, 0.6611, 0.9625], ["O", 0.1373, 0.5463, 0.7058], ["Al", 0.0127, 0.1808, 0.7316], ["O", 0.7276, 0.1819, 0.9139], ["Al", 0.2562, 0.2282, 0.9384], ["Al", 0.4962, 0.5202, 0.7244], ["Al", 0.2627, 0.1044, 0.7324], ["Al", 0.7994, 0.16, 0.6888], ["O", 0.0152, 0.0101, 0.6539], ["O", 0.1285, 0.9502, 0.8617], ["O", 0.8392, 0.6824, 0.9641], ["O", 0.8299, 0.774, 0.9143], ["O", 0.8178, 0.1555, 0.9622], ["O", 0.3521, 0.3155, 0.9024], ["Al", 0.3148, 0.8223, 0.7904], ["Al", 0.4473, 0.6444, 0.8278], ["Al", 0.1818, 0.3489, 0.8401], ["O", 0.0323, 0.0264, 0.8067], ["O", 0.0051, 0.9935, 0.9645], ["O", 0.0137, 0.357, 0.8423], ["Al", 0.7502, 0.8677, 0.7192], ["Al", 0.6891, 0.6666, 0.9413], ["Al", 0.7457, 0.0482, 0.7714], ["O", 0.9553, 0.529, 0.7626], ["O", 0.1723, 0.0249, 0.6975], ["O", 0.7674, 0.3483, 0.8559], ["O", 0.3634, 0.7004, 0.8041], ["O", 0.3324, 0.1231, 0.7705], ["O", 0.3987, 0.5787, 0.7019], ["O", 0.8449, 0.1827, 0.6526], ["O", 0.5484, 0.7805, 0.8552], ["Al", 0.1651, 0.171, 0.6725], ["Al", 0.2563, 0.1396, 0.8805], ["O", 0.5838, 0.0414, 0.7614], ["O", 0.3236, 0.6433, 0.6545], ["Al", 0.6486, 0.0363, 0.9397], ["O", 0.892, 0.8408, 0.7058], ["O", 0.1386, 0.7905, 0.9626], ["O", 0.1211, 0.1256, 0.7506], ["O", 0.9028, 0.2219, 0.7597], ["Al", 0.8516, 0.6882, 0.7286], ["Al", 0.8546, 0.3557, 0.75], ["O", 0.5091, 0.9949, 0.9639], ["Al", 0.2283, 0.4705, 0.6838], ["Al", 0.1899, 0.1471, 0.7875], ["Al", 0.9721, 0.6622, 0.7877], ["Al", 0.4597, 0.4116, 0.7933], ["O", 0.5406, 0.5179, 0.9628], ["O", 0.1621, 0.0653, 0.9151], ["O", 0.3475, 0.4982, 0.8548], ["O", 0.5455, 0.3105, 0.8083], ["O", 0.1604, 0.8586, 0.654], ["O", 0.269, 0.3184, 0.8065], ["Al", 0.492, 0.956, 0.7249], ["Al", 0.4692, 0.7143, 0.9365], ["O", 0.8609, 0.3378, 0.7087], ["Hf", 0.137, 0.6168, 0.9312], ["O", 0.7052, 0.3363, 0.962], ["O", 0.9715, 0.4089, 0.91], ["O", 0.4298, 0.4161, 0.7561], ["O", 0.8673, 0.0676, 0.7083], ["Al", 0.3284, 0.0009, 0.6748], ["O", 0.3148, 0.6589, 0.9068], ["O", 0.6705, 0.668, 0.7284], ["O", 0.3217, 0.8282, 0.7497], ["O", 0.1499, 0.2836, 0.7039], ["O", 0.6099, 0.4943, 0.8621], ["O", 0.5296, 0.5248, 0.6516], ["O", 0.6638, 0.3009, 0.7533], ["O", 0.8485, 0.5666, 0.8193], ["Al", 0.4599, 0.4868, 0.8859], ["O", 0.9926, 0.507, 0.6546], ["O", 0.6382, 0.7992, 0.9616], ["O", 0.3459, 0.8774, 0.8676], ["O", 0.9962, 0.481, 0.9638], ["O", 0.142, 0.7833, 0.7992], ["O", 0.5776, 0.8519, 0.714], ["Al", 0.5143, 0.1574, 0.7802], ["O", 0.1842, 0.3179, 0.9602], ["Al", 0.4428, 0.8026, 0.8844], ["Al", 0.4624, 0.0307, 0.8469], ["Al", 0.2094, 0.7273, 0.719], ["Hf", 0.6232, 0.2906, 0.7072], ["O", 0.473, 0.0205, 0.6519], ["Al", 0.4746, 0.7539, 0.6806], ["Hf", 0.0153, 0.862, 0.9346], ["O", 0.5651, 0.5863, 0.811], ["O", 0.6295, 0.8273, 0.6557], ["O", 0.84, 0.6844, 0.6544], ["O", 0.4353, 0.0063, 0.8082], ["O", 0.8882, 0.7485, 0.7694], ["O", 0.1481, 0.1899, 0.858], ["Al", 0.011, 0.8548, 0.6771], ["Al", 0.6699, 0.5226, 0.6714], ["O", 0.185, 0.3362, 0.6525], ["Al", 0.9653, 0.5273, 0.6923], ["Al", 0.8453, 0.3263, 0.9425], ["O", 0.3162, 0.1601, 0.6538], ["O", 0.6408, 0.0656, 0.8556], ["O", 0.8704, 0.048, 0.8647], ["O", 0.0793, 0.6327, 0.8554]]}, "definitions": "The barrier for holes is the channel's valence edge less the insulator's, and that for electrons is the insulator's conduction edge less the channel's. By our own rule, the glass's valence edge passes over one filled level for every 20 anions, which in oxides usually puts it 0.2 to 0.7 eV under the highest, and with nitrogen can put it further. Its conduction edge passes over up to as many empty levels that are spread over fewer than ten atoms.", "notes_on_the_results": {"known_limit": "Against 12 measured cases on GaN and SiC, ten of this method's conduction edges were within about 0.8 eV, as often high as low. MgO's was about 3 eV too low, and that of an oxide of Al and Ti 1.5 eV too high. So a change in the barrier for electrons between insulators was no better than predicting none. "}, "run_times": ["r²SCAN and HSE06 on the channel's crystal (8 atoms): 8 s on 16 vCPUs (Intel Xeon).", "melt, quench and vibrations of the glass with PET-MAD, 6 runs (120 atoms): 1,011 to 3,952 s each on 4 vCPUs (AMD EPYC, Intel Xeon).", "r²SCAN relaxation of the glass in the DFT code, 6 runs (120 atoms): 106 to 282 s each on 16 vCPUs (AMD EPYC, Intel Xeon).", "levels of the glass in the DFT code, once with HSE06 and twice with dielectric-dependent PBE0, 6 runs (120 atoms): 231 to 403 s each on 16 vCPUs (AMD EPYC, Intel Xeon).", "melt and quench of the insulator on the channel with PET-MAD, 10 runs (292 atoms): 926 to 2,354 s each on 16 vCPUs (AMD EPYC, Intel Xeon).", "r²SCAN relaxation of the stack in the DFT code, 10 runs (388 atoms): 175 to 316 s each on 16 vCPUs (AMD EPYC, Intel Xeon)."]}